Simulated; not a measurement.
{"material": "amorphous Hf₅₃Al₄₇ oxynitride with 20% N", "nominal_atomic_percent": {"Al": 18.05, "Hf": 20.35, "N": 12.32, "O": 49.28}, "how_its_cells_were_made": "The learned potential PET-MAD-S 1.6 cooled 6 melts of about 99 atoms (starting temperature 4100 to 4500 K) at 90 to 99 K/ps, with its pressure corrected to DFT's, to 45% of their starting temperature, and then to 300 K in a few ps. VASP, in r²SCAN+rVV10 without spin, then relaxed each glass's atoms and volume at 0 K. Springs kept the hot anions from pairing. So fast a quench leaves more disorder than a real glass has, and the composition may really crystallise or unmix.", "cell": "Number 5 of 6. One cell's values scatter about the glass's.", "atoms_in_the_cell": {"Al": 18, "Hf": 20, "N": 12, "O": 49}, "structure": {"method": "A learned potential's quench, last relaxed in r²SCAN+rVV10 by our DFT code.", "cubic_cell_side_angstrom": 10.367, "positions_angstrom": {"Al": [[4.32, 5.13, 2.89], [4.63, 6.56, 10.07], [6.81, 2.77, 2.17], [4.05, 3.87, 6.11], [5.53, 5.97, 7.49], [8.24, 1.32, 4.42], [1.83, 6.72, 0.24], [10.2, 2.74, 2.45], [0.43, 8.09, 6.27], [0.36, 0.3, 4.18], [9.98, 8.69, 9.07], [9.64, 0.45, 6.87], [1.34, 5.34, 2.91], [7.04, 4.53, 9.96], [5.84, 0.15, 3.02], [8.69, 5.35, 2.27], [6.51, 4.93, 4.54], [3.23, 10.26, 4.87]], "Hf": [[9.33, 5.93, 8.97], [3.36, 8.63, 1.9], [8.58, 0.02, 1.38], [2.49, 1.47, 7.99], [3.61, 7.16, 5.21], [1.43, 2.9, 5.29], [7.12, 8.27, 5.71], [5.41, 1.44, 9.91], [1.87, 5.42, 7.65], [9.57, 2.82, 9.33], [6.47, 7.59, 2.25], [9.37, 5.67, 5.3], [2.26, 3.81, 10.36], [7.3, 3.05, 7.01], [10.2, 8.17, 3.07], [3.36, 8.82, 8.15], [1.16, 0.53, 0.56], [5.56, 0.45, 6.85], [6.61, 8.86, 9.12], [3.38, 2.09, 2.72]], "N": [[7.45, 1.1, 2.8], [2.61, 3.35, 7.1], [7.18, 9.56, 7.2], [8.17, 4.24, 8.53], [2.96, 5.56, 9.48], [3.38, 0.09, 6.68], [0.48, 4.46, 9.08], [10.07, 6.05, 3.32], [4.92, 10.1, 8.82], [0.03, 10.18, 2.4], [2.18, 7.49, 6.79], [5.81, 2.13, 8.01]], "O": [[4.62, 0.74, 4.17], [6.99, 1.58, 5.62], [4.99, 7.45, 8.41], [5.01, 8.36, 5.98], [0.65, 4.66, 5.85], [8.87, 1.76, 7.76], [3.28, 7.91, 10.33], [9.15, 7.72, 5.16], [9.55, 1.94, 0.85], [0.54, 7.29, 9.57], [1.04, 1.99, 9.38], [6.73, 3.03, 0.4], [1.29, 5.26, 1.17], [6.63, 8.99, 3.88], [8.58, 3.63, 2.46], [4.64, 6.45, 1.69], [1.54, 2.29, 1.55], [0.81, 1.37, 6.57], [1.45, 7.76, 1.81], [10.11, 6.5, 7.14], [8.27, 5.51, 0.53], [3.43, 3.27, 4.55], [1.06, 3.7, 3.4], [5.27, 9.25, 1.89], [3.52, 2.22, 9.75], [2.02, 1.05, 4.18], [9.91, 1.98, 4.09], [6.25, 7.49, 0.24], [5.85, 3.94, 3.16], [8.07, 4.18, 5.24], [2.86, 0.13, 1.65], [3.91, 5.59, 6.69], [2.06, 10.03, 9.18], [7.09, 0.09, 10.32], [3.54, 3.9, 1.79], [2.79, 5.92, 3.67], [5.14, 1.59, 1.79], [10.25, 9.29, 7.45], [0.86, 8.98, 4.72], [5.15, 6.09, 4.28], [9.85, 10.01, 10.12], [8.45, 7.81, 9.05], [9.15, 0.04, 5.22], [6.98, 6.41, 6.51], [8.42, 8.37, 1.96], [7.45, 6.07, 3.33], [3.29, 8.73, 3.94], [5.68, 5.26, 9.17], [5.77, 4.15, 6.1]]}}, "density": {"method": "The volume that VASP's r²SCAN+rVV10 gave after the learned potential's quench.", "known_error": "It was 4% from the measured density (root mean square) in 45 oxide glasses and dense films.", "g_per_cm3": 7.46}, "thermal_conductivity": {"method": "Calculated by the harmonic theory of Allen and Feldman, in r²SCAN+rVV10 without spin, by our plane-wave PAW DFT code. That relaxed the cell's atoms again at its volume, to 0.003 eV/Å, and found its force constants by perturbation theory, at 500 eV and Γ. They were interpolated to 4×4×4 wavevectors, with the long-ranged forces of the Born charges. A mode's diffusivity sums its couplings to the others by the heat flux, and we gave that sum's delta function a Gaussian's standard deviation of 1.3 meV, which is four spacings of the lower half of the modes. The modes have Bose–Einstein statistics, and the structure is frozen at every temperature. Anharmonicity, the long free paths of sound waves, any electrons' heat and a film's interfaces are left out.", "known_error": "It usually reads low, and it failed its check on films. For about 55 bulk oxide glasses at room temperature, it gave a median 0.8 of the measured value, and 0.65 to 1.1 for eight in ten. About a quarter of those were measured as diffusivities, which we multiplied by our own heat capacities. For 19 oxide and nitride films the median was 0.8 too, but that range was 0.5 to 1.6, and it predicted the changes between one laboratory's films no better than assuming none. In–Zn and In–Ga–Zn oxides read 0.45 to 0.75, and no oxide of Hf or Zr could be checked. Other temperatures are nearly unchecked, and the cold values can be much lower still, as Si₃N₄'s was at 100 K.", "at_300_k_w_per_m_k": 0.902, "along_x_y_and_z_at_300_k_w_per_m_k": [0.952, 0.878, 0.877], "by_temperature_w_per_m_k": {"100 K": 0.374, "150 K": 0.556, "200 K": 0.704, "250 K": 0.818, "300 K": 0.902, "400 K": 1.01, "500 K": 1.07, "600 K": 1.11}}, "dielectric_response": {"method": "Perturbation theory in r²SCAN+rVV10 by our DFT code, on a shifted 2×2×2 mesh, with the ions' part from the harmonic modes at Γ. One soft mode can dominate that part in a cell.", "known_error": "These weren't themselves checked against measurements. In 356 oxide cells both constants were a median 2% above those of a method in VASP, whose static constant erred by about 25% against measured oxides. That one was 1.6 to 1.8 times too high for five of nine films with much La or Zr, and only 0.4 to 0.6 of the four highest measured constants, those of Nb₂O₅, SrTa₂O₆, LaLuO₃ and a bismuth borate.", "electronic_dielectric_constant": 4.39, "static_dielectric_constant": 17.8, "mean_born_charges_e": {"Al": 2.98, "Hf": 4.8, "N": -2.91, "O": -2.34}}, "run_times": ["r²SCAN+rVV10 relaxation, perturbation theory with a field and Allen–Feldman sums in our DFT code (99 atoms): 541 s on 16 vCPUs (AMD EPYC)."]}